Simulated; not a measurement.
{"formula": "Ca2Ni6GeC", "space_group": "R-3m", "property": "electric field gradients and quadrupole couplings", "method": {"name": "r²SCAN", "program": "our DFT code", "known_error": "In our tests on 74 crystals, 83 quadrupole couplings of various elements lay typically 10% from the measured ones, and within 25% four times in five, though small ones can be far off."}, "notes": ["The gradients are for atoms at rest. Vzz is the tensor's principal value of largest size. A coupling is the size of eQVzz/h, for the isotope's tabulated quadrupole moment Q (Stone, IAEA, INDC(NDS)-0833, 2021).", "The gradient at Ni is less sure than the known error says. In our repeats of gradients over 0.3 × 10²¹ V/m² that passed our other checks, our DFT code's and VASP's sizes differed by over a quarter at 17 of 48 sites of Ni and 12 of 44 of Ir, against 4% of all others."], "caution": "Some of these results are doubtful; see the notes after them.", "structure": {"cell": {"a": 5.292, "c": 17.186}, "sites": [["Ca", "6c", 0, 0, 0.283], ["Ni", "18h", 0.156, 0.844, 0.1116], ["Ge", "3a", 0, 0, 0], ["C", "3b", 0, 0, 0.5]], "relaxed_in": "r²SCAN", "starting_structure": "a guess, made by putting other elements into another crystal's structure, and relaxing or resizing it with learned potentials"}, "values": {"sites": {"Ca": {"Vzz_1e21_V_per_m2": 0.32, "asymmetry": 0.0, "Vzz_axis": "along c", "isotope": "43Ca", "quadrupole_coupling_size_MHz": 0.311, "highest_NQR_line_MHz": 0.067}, "Ni": {"Vzz_1e21_V_per_m2": -0.53, "asymmetry": 0.92, "isotope": "61Ni", "quadrupole_coupling_size_MHz": 2.06, "highest_NQR_line_MHz": 1.17}, "Ge": {"Vzz_1e21_V_per_m2": -10.3, "asymmetry": 0.0, "isotope": "73Ge", "quadrupole_coupling_size_MHz": 48.8, "highest_NQR_line_MHz": 8.13}, "C": {"Vzz_1e21_V_per_m2": 0.28, "asymmetry": 0.0}}}, "ground_state": {"method": "r²SCAN", "program": "our DFT code", "energy_above_hull_meV_per_atom": 0, "magnetic_order": "none"}, "notes_on_the_results": {"notes": ["At Ni, Ge and C, a coarser mesh of k-points may change the gradient by up to a quarter, or by 0.04 × 10²¹ V/m² where it is small.", "Where the asymmetry is near 1, Vzz's sign and axis say little."]}, "run_times": {"this_property": ["Our DFT code, r²SCAN single point with electric field gradients, 2 runs (10 atoms): 10 s (1,600 k-points) and 21 s (3,125 k-points) on 16 vCPUs (AMD EPYC)."]}}